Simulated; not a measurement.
{"title": "β-hydride elimination, on α-cristobalite SiO₂(101) with 4.9 single silanols per nm²: first ZrCp(NMe₂)₃ binds at O–H and loses NMe₂ as HNMe₂; and in this step the grafted group's NMe₂ gives a hydrogen to the central atom and leaves", "sort": "β-hydride elimination", "process": "Steps of this sort occur in a precursor's thermal decomposition, as in chemical vapour deposition. These molecules and this surface are one of many combinations that were calculated for comparison, and need not be a working process.", "equation": "O–Zr(C₅H₅)(NMe₂)₂* → O–ZrH(C₅H₅)(NMe₂)* + MeN=CH₂", "notation": "A star marks what is bound to the surface. The atoms before a grafted atom count the surface's hydrogens that its ligands have taken, and it may be bonded to more. Cp is cyclopentadienyl and NMe₂ is dimethylamido.", "surface": "α-cristobalite SiO₂(101) with 4.9 single silanols per nm², carrying the product of O–H* + ZrCp(NMe₂)₃ → O–Zr(C₅H₅)(NMe₂)₂* + HNMe₂. Its Zr atom is bonded to one O of the face's own", "molecules": ["ZrCp(NMe₂)₃, (cyclopentadienyl)tris(dimethylamido)zirconium"], "series": [{"series": "on several surfaces: first ZrCp(NMe₂)₃ binds at X–H and loses NMe₂ as HNMe₂; and in this step the grafted group's NMe₂ gives a hydrogen to the central atom and leaves", "what_changes": "the surface", "here": "α-cristobalite SiO₂(101) with 4.9 single silanols per nm²"}, {"series": "on α-cristobalite SiO₂(101) with 4.9 single silanols per nm²: first M(C₅H₅)(NMe₂)₃ binds at O–H and loses NMe₂ as HNMe₂; and in this step the grafted group's NMe₂ gives a hydrogen to the central atom and leaves", "what_changes": "the central atom M", "here": "Zr"}, {"series": "on α-cristobalite SiO₂(101) with 4.9 single silanols per nm²: first a precursor of Zr binds at O–H and loses NMe₂ as HNMe₂; and in this step the grafted group's NMe₂ gives a hydrogen to the central atom and leaves", "what_changes": "the rest of the precursor", "here": "ZrCp(NMe₂)₃"}], "method": {"slab": "The slab was cut from the bulk crystal, with two sheets of tetrahedra. Its lowest layers are held at the bulk's places, and their cut bonds are capped with H. Its top was annealed with the learned potential PET-MAD-S 1.6, and r²SCAN+rVV10 then chose among several forms. The cell has r²SCAN+rVV10's own lattice constants. For this record DFT relaxed all but the 40 held atoms of the slab's 140 (ZrSi₃₂C₉H₃₂N₂O₆₄), in a periodic cell of 12.86 by 12.86 Å at 99° (1.63 nm²) that is 25 Å high.", "dft": "Plane-wave PAW DFT in our DFT code, with a cutoff of 540 eV (around which the plane waves fade out), the Γ point alone, Gaussian smearing of 0.01 eV and a dipole correction. Each gas is one molecule in a box, at the same cutoff. Structures were converged on r²SCAN+rVV10's own forces, to 0.03 eV/Å unless a doubt says otherwise, by our optimiser, in which a learned potential only chooses the next point. Each energy is then a single point with a search for lower electronic states, magnetic ones included. The values in HSE06-D3(BJ), rev-vdW-DF2, RPBE and ωB97M-V are such single points on r²SCAN+rVV10's structures, and not those methods' own minima or saddles. RPBE has no dispersion term, so can put a state that dispersion binds, as it does a large adsorbed molecule, far too high.", "search": "Paths were searched with the potential PET-MAD (PET-MAD-S 1.6, learned from r²SCAN without spin), with D3(BJ) added. From 4 choices of reacting atoms it relaxed 224 poses with the bonds half made, tried to climb from 44 of them to saddles, and drove the bonds from 20 other starts, and found 19 paths, repeats included. The choices were of these sorts: from a CH₃ bonded to one N; from a CH₃ bonded to one N and one Zr. A second learned potential made 155 further searches for saddles. The path that is given began as the second potential's proposal. 7 of the lowest paths were then tried in DFT. The record gives one that runs downhill from the gas if there is one, and otherwise the lowest, preferring those without side reactions. Each saddle has a negative curvature in DFT, and was followed down on both sides. A lower path, or another reaction altogether, may exist.", "clusters": "A value “on a cluster” is the slab's in ωB97M-V, plus the named method's less ωB97M-V's on C8H16N2OZr, which is cut from each structure around the reacting atoms, with H on its 2 cut bonds. A gas is its own cluster. Those runs are our DFT code's, all-electron and scalar-relativistic, with the functionals in x2c-TZVPPall with added diffuse functions, and with no counterpoise correction. CCSD(T) is on restricted Hartree–Fock orbitals, with a frozen core and frozen natural orbitals, in x2c-TZVPPall, and MP2 adds the step to x2c-QZVPPall with diffuse functions, without extrapolating. Whatever the cluster leaves out, such as most of a molecule's binding by dispersion, stays the hybrid's. As a test of the cut, the change from r²SCAN+rVV10 to ωB97M-V in the barrier differs by 0.01 eV between cluster and slab, or 1% of that value.", "zero_point_terms": "They are harmonic, from the vibrations of 10 atoms at and around the reacting bonds, with all the others held. Each is for r²SCAN+rVV10's own states, and needn't suit a method whose value is between others.", "warnings": "The optimiser's points go through the program's interface for dynamics, which can warn of a trajectory's energy whenever the search jumps to an unrelated structure. A real change of electronic state at a given structure shows against its single point, and is then listed as a doubt."}, "known_errors": ["This sort of step hasn't been checked against measurements. Where 17 of our saddles' energies from the gas were set against experiments, mostly for small molecules on silicon and metals, r²SCAN+rVV10 was off by 0.38 eV on average (70% of their mean size), and too low in 16. On the same structures the error was 0.30 eV (55%) in rev-vdW-DF2, 0.28 eV (51%) in RPBE.", "In 97 random steps of this kind, searched with one potential, a second search with twice the tries found a path more than 0.1 eV lower, or one with no barrier, in 16, where barriers averaged 0.9 eV. Three slower ones hadn't ended, and neither search can find a mechanism that wasn't among its routes.", "On our structures, mostly of non-metals, VASP's single points repeated 133 of r²SCAN+rVV10's barriers to 0.008 eV on average (1% of their mean size), and 159 reaction energies to 0.012 eV (1%). A finer k-mesh moved such values by under 0.01 eV on average (under 1%), and by 0.17 eV at most.", "Energies are electronic ones, extrapolated to no smearing, with no zero-point, thermal or entropy terms and no spin–orbit coupling. They hold for this slab and coverage, and the slab's size wasn't varied for this case."], "reacting_bonds": {"site_and_mechanism": "from a CH₃ bonded to one N", "bonds_to_form": ["Zr112–H131"], "bonds_to_break": ["C125–H131"], "bonds_free_to_break_or_stay": ["Zr112–N124"]}, "outcome": "One saddle was found on the path. The path's largest rise is from the surface before the step to the products apart.", "values": [{"quantity": "barrier", "definition": "The energy of the saddle less that of the surface before the step.", "eV": {"r²SCAN+rVV10": 2.01, "CCSD(T) on a cluster": 2.02, "HSE06-D3(BJ)": 2.05, "rev-vdW-DF2": 1.9, "RPBE": 1.9, "ωB97M-V": 2.0}, "agreement": "The slab's 4 methods with dispersion span 0.15 eV, or 7% of r²SCAN+rVV10's value.", "zero_point_term_to_add_eV": {"r²SCAN+rVV10": -0.14}}, {"quantity": "reverse barrier", "definition": "The energy of the saddle less that of the path's end.", "eV": {"r²SCAN+rVV10": 0.26, "CCSD(T) on a cluster": 0.35, "HSE06-D3(BJ)": 0.37, "rev-vdW-DF2": 0.29, "RPBE": 0.57, "ωB97M-V": 0.34}, "agreement": "The slab's 4 methods with dispersion span 0.11 eV, or 42% of r²SCAN+rVV10's value.", "zero_point_term_to_add_eV": {"r²SCAN+rVV10": -0.01}}, {"quantity": "largest rise", "definition": "Each method's own largest rise from one state to a later one, between the reactants and the products, among the states that it calculated. In r²SCAN+rVV10 it's from the surface before the step to the products apart.", "eV": {"r²SCAN+rVV10": 2.45, "CCSD(T) on a cluster": 2.33, "HSE06-D3(BJ)": 2.4, "rev-vdW-DF2": 2.29, "RPBE": 1.9, "ωB97M-V": 2.3}, "agreement": "The slab's 4 methods with dispersion span 0.16 eV, or 7% of r²SCAN+rVV10's value.", "zero_point_term_to_add_eV": {"r²SCAN+rVV10": -0.21}}, {"quantity": "reaction energy", "definition": "The energy of the products apart less that of the surface before the step. It's negative where the step releases energy. The surface after was relaxed from this path's end, and may not be in its lowest form.", "eV": {"r²SCAN+rVV10": 2.45, "CCSD(T) on a cluster": 2.33, "HSE06-D3(BJ)": 2.4, "rev-vdW-DF2": 2.29, "RPBE": 1.48, "ωB97M-V": 2.3}, "agreement": "The slab's 4 methods with dispersion agree on the sign, and span 0.16 eV, or 7% of r²SCAN+rVV10's value. RPBE, without dispersion, has the same sign as r²SCAN+rVV10.", "zero_point_term_to_add_eV": {"r²SCAN+rVV10": -0.21}}, {"quantity": "reaction energy to the lowest product found", "definition": "The same equation's energy, to the lowest product of a separate search over sites and conformers, which a learned potential proposed and DFT relaxed. No path to that product was calculated. This case's series take this value. Its route or site, before it relaxed: from a CH₃ bonded to one N and one Zr. In it H136 is bonded to Zr112.", "eV": {"r²SCAN+rVV10": 2.35, "HSE06-D3(BJ)": 2.3, "rev-vdW-DF2": 2.17, "RPBE": 1.43, "ωB97M-V": 2.24}, "agreement": "The slab's 4 methods with dispersion agree on the sign, and span 0.18 eV, or 8% of r²SCAN+rVV10's value. RPBE, without dispersion, has the same sign as r²SCAN+rVV10."}, {"quantity": "reaction energy before anything leaves", "definition": "The energy of the path's end less that of the surface before the step.", "eV": {"r²SCAN+rVV10": 1.76, "CCSD(T) on a cluster": 1.67, "HSE06-D3(BJ)": 1.68, "rev-vdW-DF2": 1.6, "RPBE": 1.33, "ωB97M-V": 1.65}, "agreement": "The slab's 4 methods with dispersion agree on the sign, and span 0.16 eV, or 9% of r²SCAN+rVV10's value. RPBE, without dispersion, has the same sign as r²SCAN+rVV10.", "zero_point_term_to_add_eV": {"r²SCAN+rVV10": -0.13}}, {"quantity": "desorption energy of what leaves", "definition": "The energy of the products apart less that of the path's end. It includes the surface's relaxation afterwards, and no barrier to it was searched for.", "eV": {"r²SCAN+rVV10": 0.69, "CCSD(T) on a cluster": 0.65, "HSE06-D3(BJ)": 0.73, "rev-vdW-DF2": 0.68, "RPBE": 0.15, "ωB97M-V": 0.65}, "agreement": "The slab's 4 methods with dispersion agree on the sign, and span 0.08 eV, or 12% of r²SCAN+rVV10's value. RPBE, without dispersion, has the same sign as r²SCAN+rVV10.", "zero_point_term_to_add_eV": {"r²SCAN+rVV10": -0.08}}], "notes": ["No rate is given, since the barrier or the vibrations that were calculated don't support one."], "states": {"about": "All of these are r²SCAN+rVV10's, unless a key names another method. An atom's number is its place in the cell, and a bonded neighbour is any atom within about 1.3 times the sum of the covalent radii, which at a saddle can be a mere contact. Energies count from the surface before the step, with any arriving gas far away. An imaginary wavenumber is from DFT's curvature along a direction that the optimiser's model gave, so its size is a lower limit. Stiff vibrations are the harmonic ones above 1300 cm⁻¹, of the atoms around the reacting bonds alone. A slab's gap and edges are those of the whole thin slab at its k-points, surface states and underside included, so they aren't the material's own. Where a molecule has no bound empty level, its LUMO is a state of its box. The dipole is the whole cell's, and is positive where its positive end is on top.", "in_order": [{"state": "the surface before the step", "is": "a minimum", "energy_eV": 0.0, "lengths_Å": {"Zr112–H131": 3.07, "C125–H131": 1.09, "Zr112–N124": 2.13}, "bonded_neighbours_Å": {"Zr112": "O98 2.00, N133 2.02, N124 2.13, C114 2.51, C113 2.51, C115 2.53, C117 2.54, C116 2.55, C132 2.77", "N124": "C123 1.46, C125 1.46, Zr112 2.13", "C125": "H131 1.09, H130 1.10, H129 1.10, N124 1.46", "H131": "C125 1.09"}, "bader_charges_e": {"Zr112": 2.36, "N124": -1.25, "C125": 0.35, "H131": 0.02}, "gap_eV": {"r²SCAN+rVV10": 4.06, "HSE06-D3(BJ)": 4.98}, "band_edges_from_the_vacuum_eV": {"r²SCAN+rVV10": {"highest_filled": -5.36, "lowest_empty": -1.3}, "HSE06-D3(BJ)": {"highest_filled": -5.95, "lowest_empty": -0.97}}, "dipole_e_Å": 0.51}, {"state": "the path's start", "is": "a minimum", "energy_eV": 0.0, "lengths_Å": {"Zr112–H131": 3.57, "C125–H131": 1.1, "Zr112–N124": 2.13}}, {"state": "the saddle", "is": "a saddle", "energy_eV": 2.01, "lengths_Å": {"Zr112–H131": 1.88, "C125–H131": 2.1, "Zr112–N124": 3.09}, "angles_deg": {"C125–H131–Zr112": 99, "N124–Zr112–H131": 63}, "imaginary_wavenumber_per_cm": 44, "bonded_neighbours_Å": {"Zr112": "H131 1.88, O98 2.02, N133 2.04, C114 2.47, C113 2.50, C115 2.51, C117 2.53, C116 2.53, C132 2.86", "N124": "C125 1.28, C123 1.45", "C125": "H129 1.09, H130 1.09, N124 1.28", "H131": "Zr112 1.88"}, "bader_charges_e": {"Zr112": 2.26, "N124": -1.29, "C125": 0.71, "H131": -0.48}, "gap_eV": {"r²SCAN+rVV10": 3.48, "HSE06-D3(BJ)": 4.41}, "dipole_e_Å": 0.54}, {"state": "the path's end", "is": "a minimum", "energy_eV": 1.76, "lengths_Å": {"Zr112–H131": 1.89, "C125–H131": 3.39, "Zr112–N124": 4.3}, "bonded_neighbours_Å": {"Zr112": "H131 1.89, O98 1.98, N133 2.03, C114 2.48, C113 2.50, C115 2.52, C117 2.52, C116 2.54, C132 2.84", "N124": "C125 1.26, C123 1.45", "C125": "H129 1.09, H130 1.09, N124 1.26", "H131": "Zr112 1.89"}, "bader_charges_e": {"Zr112": 2.28, "N124": -1.26, "C125": 0.78, "H131": -0.55}, "gap_eV": {"r²SCAN+rVV10": 3.98, "HSE06-D3(BJ)": 4.99}, "dipole_e_Å": 0.71}, {"state": "the surface after the step", "is": "a minimum", "lengths_Å": {"Zr112–H131": 1.93}, "stiff_vibrations_per_cm": [1473], "bonded_neighbours_Å": {"Zr112": "H131 1.93, O98 1.97, N133 2.03, C114 2.48, C113 2.49, C115 2.52, C117 2.52, C116 2.54, C132 2.85", "H131": "Zr112 1.93"}, "bader_charges_e": {"Zr112": 2.29, "H131": -0.58}, "gap_eV": {"r²SCAN+rVV10": 3.97, "HSE06-D3(BJ)": 4.9}, "band_edges_from_the_vacuum_eV": {"r²SCAN+rVV10": {"highest_filled": -5.7, "lowest_empty": -1.73}, "HSE06-D3(BJ)": {"highest_filled": -6.26, "lowest_empty": -1.36}}, "dipole_e_Å": 0.46}, {"state": "the leaving gas", "is": "a molecule of C₂H₅N", "bonded_neighbours_Å": {"N124": "C125 1.26, C123 1.44", "C125": "H130 1.09, H129 1.10, N124 1.26"}, "bader_charges_e": {"N124": -1.21, "C125": 0.78}, "homo_lumo_gap_eV": {"r²SCAN+rVV10": 4.95, "HSE06-D3(BJ)": 6.16}}]}, "structures": {"about": "Positions in Å of the reacting groups and the atoms that hold them, with the vacuum along +z. The slab is periodic in its plane, so two bonded atoms may be printed a cell apart. The minima and saddles are r²SCAN+rVV10's.", "the path's start": "Zr112 1.29 11.39 15.91; C123 1.13 14.24 17.23; N124 1.78 13.44 16.20; C125 3.18 13.82 16.07; H126 1.17 15.31 16.98; H127 0.08 13.96 17.33; H128 1.61 14.12 18.21; H129 3.69 13.19 15.34; H130 3.28 14.86 15.72; H131 3.72 13.75 17.03", "the saddle": "Zr112 0.95 10.73 15.97; C123 1.44 14.32 17.35; N124 1.92 13.65 16.16; C125 2.98 12.95 16.25; H126 2.23 14.44 18.10; H127 1.04 15.30 17.09; H128 0.63 13.72 17.79; H129 3.39 12.46 15.37; H130 3.59 12.94 17.16; H131 2.46 11.07 17.04", "the path's end": "Zr112 1.53 10.76 15.86; C123 2.99 14.57 17.32; N124 3.12 14.75 15.89; C125 4.27 14.83 15.37; H126 3.96 14.54 17.83; H127 2.40 15.40 17.72; H128 2.45 13.64 17.50; H129 4.37 14.96 14.30; H130 5.19 14.77 15.97; H131 3.16 11.69 16.03"}, "run_times": ["search for the lowest product with the learned potential PET-MAD and D3(BJ), 2 runs (140 to 150 atoms): 623 to 749 s each on 16 vCPUs (AMD EPYC, Intel Xeon).", "first guesses at the step's saddles with the learned potential PET-MAD and D3(BJ), 2 runs (140 to 150 atoms): 569 to 724 s each on 16 vCPUs (AMD EPYC).", "relaxations with a learned potential, and not DFT, 2 runs (132 to 140 atoms): 15 to 44 s each on one shared H100.", "checks of the proposed structures with the learned potential PET-MAD and D3(BJ), 3 runs (140 to 150 atoms): 76 to 293 s each on 8 vCPUs (AMD EPYC).", "r²SCAN+rVV10 relaxation in our DFT code, with the learned potential PET-MAD choosing the steps, 11 runs (112 to 140 atoms): 32 to 303 s each on 16 vCPUs (AMD EPYC, Intel Xeon).", "r²SCAN+rVV10 single point in our DFT code, with a search for lower electronic states, 14 runs (112 to 140 atoms): 43 to 341 s each on 16 vCPUs (AMD EPYC, Intel Xeon).", "r²SCAN+rVV10 relaxation of a molecule in our DFT code, with the learned potential PET-MAD choosing the steps (38 atoms): 38 s on 16 vCPUs (AMD EPYC).", "r²SCAN+rVV10 single point of a molecule in our DFT code, with a search for lower electronic states (38 atoms): 39 s on 16 vCPUs (AMD EPYC).", "search for the step's paths with the learned potential PET-MAD and D3(BJ) (140 atoms): 5,478 s on 16 vCPUs (AMD EPYC).", "searches for saddles and their ends with a learned potential, and not DFT, 3 runs (140 atoms): 25 to 123 s each on one shared H100.", "turning groups about their bonds, with no energies: 3 s on 4 vCPUs (AMD EPYC).", "r²SCAN+rVV10 search for saddles and their ends in our DFT code, with the learned potential PET-MAD choosing the steps (140 atoms): 4,501 s on 16 vCPUs (Intel Xeon).", "r²SCAN+rVV10 relaxation of a molecule in our DFT code, with the learned potential PET-MAD choosing the steps (8 atoms): 27 s on 8 vCPUs (AMD EPYC).", "r²SCAN+rVV10 single point of a molecule in our DFT code, with a search for lower electronic states (8 atoms): 77 s on 8 vCPUs (Intel Xeon).", "rev-vdW-DF2 single point in our DFT code, with a search for lower electronic states, 2 runs (132 to 140 atoms): 64 to 73 s each on 16 vCPUs (Intel Xeon).", "RPBE single point in our DFT code, with a search for lower electronic states, 2 runs (132 to 140 atoms): 26 to 40 s each on 16 vCPUs (AMD EPYC).", "HSE06-D3(BJ) single point in our DFT code, with a search for lower electronic states (132 atoms): 223 s on 16 vCPUs (Intel Xeon).", "ωB97M-V single point in our DFT code, with a search for lower electronic states (132 atoms): 501 s on 16 vCPUs (AMD EPYC).", "rev-vdW-DF2 single point of a molecule in our DFT code, with a search for lower electronic states (8 atoms): 27 s on 8 vCPUs (Intel Xeon).", "RPBE single point of a molecule in our DFT code, with a search for lower electronic states (8 atoms): 34 s on 8 vCPUs (Intel Xeon).", "HSE06-D3(BJ) single point of a molecule in our DFT code, with a search for lower electronic states (8 atoms): 30 s on 8 vCPUs (Intel Xeon).", "ωB97M-V single point of a molecule in our DFT code, with a search for lower electronic states (8 atoms): 194 s on 8 vCPUs (Intel Xeon).", "HSE06-D3(BJ) single point in our DFT code, with a search for lower electronic states (140 atoms): 14 s on one H200.", "ωB97M-V single point in our DFT code, with a search for lower electronic states (140 atoms): 26 s on one H200.", "rev-vdW-DF2 single points on 3 structures in our DFT code, with a search for lower electronic states (140 atoms): 391 s on 16 vCPUs (Intel Xeon).", "RPBE single points on 3 structures in our DFT code, with a search for lower electronic states (140 atoms): 161 s on 16 vCPUs (Intel Xeon 6975P-C).", "HSE06-D3(BJ) single points on 3 structures in our DFT code, with a search for lower electronic states (140 atoms): 1,197 s on 16 vCPUs (Intel Xeon).", "ωB97M-V single points on 3 structures in our DFT code, with a search for lower electronic states (140 atoms): 4,594 s on 16 vCPUs (Intel Xeon).", "r²SCAN+rVV10 force constants by finite differences in our DFT code, 4 runs (132 to 140 atoms): 113 to 1,047 s each on 16 vCPUs (AMD EPYC, AMD EPYC 9755, Intel Xeon).", "r²SCAN+rVV10 force constants by finite differences in our DFT code (8 atoms): 267 s on 8 vCPUs (Intel Xeon).", "single points of a molecule or a capped cluster in HSE06-D3(BJ), ωB97M-V, r²SCAN+rVV10, in a triple-zeta basis, in our DFT code, 5 runs (8 to 28 atoms): 7 to 48 s each on 8 vCPUs (AMD EPYC).", "CCSD(T) of a molecule or a capped cluster in a triple-zeta basis, with MP2 in a quadruple-zeta one, in our DFT code, 3 runs (28 atoms): 226 to 283 s each on 32 vCPUs (AMD EPYC, Intel Xeon).", "CCSD(T) of a molecule or a capped cluster in a triple-zeta basis, with MP2 in a quadruple-zeta one, in our DFT code (20 atoms): 245 s on 16 vCPUs (Intel Xeon).", "CCSD(T) of a molecule or a capped cluster in a triple-zeta basis, with MP2 in a quadruple-zeta one, in our DFT code (8 atoms): 14 s on 8 vCPUs (AMD EPYC)."]}